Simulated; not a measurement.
{"series": "Permittivity and gap: perovskite BaTiO₃ with 4 M for Ba and 4 Sc for Ti in 8 formula units, with its cations in a quasi-random order, stress-free", "what_changes": "M", "about": "These values are gathered from the members' own records, and the series may have further members that aren't given here. A pair of members is compared in the methods that have both. The methods disagree on it if two put it in opposite orders, each by more than any stated margin, and it's otherwise too close to tell if one is within that margin. Signs are counted likewise. A percentage is null where the mean size is within the margin. Agreement between methods doesn't show that they're right.", "quantities": [{"quantity": "1000 over the mean static permittivity", "methods_and_checks": ["DFT in VASP at 0 K, in small ordered cells, from structures that the learned potential PET-MAD proposed. Each functional has its own relaxations. A ferroelectric cell's permittivity is that of one frozen domain. So a dopant or strain that makes it more polar can lower it here, and yet raise it at room temperature, by bringing the Curie point nearer. No such permittivity has a check against measurements. Of the checks against measurements that bear on such cells, r²SCAN+rVV10 passed 2 and missed 3, as the members' records say. It missed the check of changes with doping and alloying. A doped cell is one arrangement in one shape of cell, either of which can decide the sign of a change."], "members": [{"member": "Bi", "note": "As the cell repeats, its added Bi and Sc atoms form an endless network of sites under 4 Å apart. By formal charges, its ions' shifts give a polarisation in µC/cm² of 52 in r²SCAN+rVV10, 53 in PBEsol and 50.9 in the LDA. Its own record lists a doubt.", "r²SCAN+rVV10": 25.1, "PBEsol": 24.3, "LDA": 23.5}, {"member": "La", "note": "As the cell repeats, its added La and Sc atoms form an endless network of sites under 4 Å apart. By formal charges, its ions' shifts give a polarisation in µC/cm² of 15.1 in r²SCAN+rVV10, 17 in PBEsol and 14.7 in the LDA. Its own record lists a doubt.", "r²SCAN+rVV10": 20.3, "PBEsol": 18.8, "LDA": 18.5}], "agreement": {"margin": 0.4, "all methods": {"on_each_member's_sign": {"agree": 2, "disagree": 0}, "on_each_pair's_order": {"agree": 1, "disagree": 0}}, "PBEsol against r²SCAN+rVV10": {"on_each_member's_sign": {"agree": 2, "disagree": 0}, "on_each_pair's_order": {"agree": 1, "disagree": 0}, "mean_difference": -1.15, "mean_absolute_difference_as_percent_of_the_mean_size": 5.1, "mean_absolute_difference_in_changes_between_members_as_percent_of_their_mean_size": 14.6}, "LDA against r²SCAN+rVV10": {"on_each_member's_sign": {"agree": 2, "disagree": 0}, "on_each_pair's_order": {"agree": 1, "disagree": 0}, "mean_difference": -1.7, "mean_absolute_difference_as_percent_of_the_mean_size": 7.5, "mean_absolute_difference_in_changes_between_members_as_percent_of_their_mean_size": 4.2}}}, {"quantity": "the permittivity between fields of ±1 MV/cm along the most polarisable axis", "methods_and_checks": ["DFT in VASP at 0 K, in small ordered cells, from structures that the learned potential PET-MAD proposed. Each functional has its own relaxations. Of the checks against measurements that bear on such cells, r²SCAN+rVV10 passed none and missed 1, as the members' records say. A doped cell is one arrangement in one shape of cell, either of which can decide the sign of a change."], "members": [{"member": "Bi", "note": "As the cell repeats, its added Bi and Sc atoms form an endless network of sites under 4 Å apart. Its own record lists a doubt.", "r²SCAN+rVV10": 48.0, "PBEsol": 50.5, "LDA": 53.5}, {"member": "La", "note": "As the cell repeats, its added La and Sc atoms form an endless network of sites under 4 Å apart. Its own record lists a doubt.", "r²SCAN+rVV10": 53.0, "PBEsol": 56.1, "LDA": 111.0}], "agreement": {"margin": 1.6, "all methods": {"on_each_member's_sign": {"agree": 2, "disagree": 0}, "on_each_pair's_order": {"agree": 1, "disagree": 0}}, "PBEsol against r²SCAN+rVV10": {"on_each_member's_sign": {"agree": 2, "disagree": 0}, "on_each_pair's_order": {"agree": 1, "disagree": 0}, "mean_difference": 2.8, "mean_absolute_difference_as_percent_of_the_mean_size": 5.5, "mean_absolute_difference_in_changes_between_members_as_percent_of_their_mean_size": 12.0}, "LDA against r²SCAN+rVV10": {"on_each_member's_sign": {"agree": 2, "disagree": 0}, "on_each_pair's_order": {"agree": 1, "disagree": 0}, "mean_difference": 31.8, "mean_absolute_difference_as_percent_of_the_mean_size": 62.9, "mean_absolute_difference_in_changes_between_members_as_percent_of_their_mean_size": 1050.0}}}, {"quantity": "the gap, in eV", "methods_and_checks": ["DFT in VASP at 0 K, in small ordered cells, from structures that the learned potential PET-MAD proposed. Each functional has its own relaxations, but for the hybrids and any G₀W₀, which are on the r²SCAN+rVV10 structures. Of the checks against measurements that bear on such cells, HSE06 passed 1 and missed none, as the members' records say. A doped cell is one arrangement in one shape of cell, either of which can decide the sign of a change."], "members": [{"member": "Bi", "note": "As the cell repeats, its added Bi and Sc atoms form an endless network of sites under 4 Å apart. Its own record lists a doubt.", "r²SCAN+rVV10": 3.47, "PBEsol": 3.09, "LDA": 3.04, "HSE06": 4.54, "dielectric-dependent hybrid": 4.65}, {"member": "La", "note": "As the cell repeats, its added La and Sc atoms form an endless network of sites under 4 Å apart. Its own record lists a doubt.", "r²SCAN+rVV10": 3.02, "PBEsol": 2.63, "LDA": 2.49, "HSE06": 4.2, "dielectric-dependent hybrid": 4.29}], "agreement": {"margin": 0.02, "all methods": {"on_each_member's_sign": {"agree": 2, "disagree": 0}, "on_each_pair's_order": {"agree": 1, "disagree": 0}}, "PBEsol against r²SCAN+rVV10": {"on_each_member's_sign": {"agree": 2, "disagree": 0}, "on_each_pair's_order": {"agree": 1, "disagree": 0}, "mean_difference": -0.385, "mean_absolute_difference_as_percent_of_the_mean_size": 11.9, "mean_absolute_difference_in_changes_between_members_as_percent_of_their_mean_size": 2.2}, "LDA against r²SCAN+rVV10": {"on_each_member's_sign": {"agree": 2, "disagree": 0}, "on_each_pair's_order": {"agree": 1, "disagree": 0}, "mean_difference": -0.48, "mean_absolute_difference_as_percent_of_the_mean_size": 14.8, "mean_absolute_difference_in_changes_between_members_as_percent_of_their_mean_size": 22.2}, "HSE06 against r²SCAN+rVV10": {"on_each_member's_sign": {"agree": 2, "disagree": 0}, "on_each_pair's_order": {"agree": 1, "disagree": 0}, "mean_difference": 1.12, "mean_absolute_difference_as_percent_of_the_mean_size": 34.7, "mean_absolute_difference_in_changes_between_members_as_percent_of_their_mean_size": 24.4}, "dielectric-dependent hybrid against r²SCAN+rVV10": {"on_each_member's_sign": {"agree": 2, "disagree": 0}, "on_each_pair's_order": {"agree": 1, "disagree": 0}, "mean_difference": 1.23, "mean_absolute_difference_as_percent_of_the_mean_size": 37.8, "mean_absolute_difference_in_changes_between_members_as_percent_of_their_mean_size": 20.0}}}]}